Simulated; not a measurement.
{"formula": "NH4Al(BH4)4", "space_group": "Fddd", "property": "orbital make-up of the electronic states", "method": {"name": "r²SCAN+rVV10, with Löwdin's projections of the states", "program": "our DFT code", "known_error": "In our tests on 61 crystals, our DFT code and VASP agreed within 0.05 eV on a centre and 1 point on a share nine times in ten, but another choice of orbitals often changes a share by 10 to 60% of itself, and typically moves a centre by 0.1 eV, or by 0.3 for an early metal's d and 0.7 for a metal's p."}, "notes": ["Our DFT code projects the states on free atoms' orbitals, made orthogonal by Löwdin's method, and our own script averages over energy, so counts and shares are approximate.", "A shell's centre is the mean energy of the middle 80% of its filled states, over all its element's atoms, and its marks are the means around their 10% and 90% points. Its count includes its share of the bonds, so a formally empty shell has one too.", "What a shell has below the lowest energy that is counted, as in the 2s bands of N, O and F, is left out, so its count can be short.", "Energies are from the valence-band top, and states are counted down to −12 eV. A shell may have gaps between its marks, so its centre is a mean and needn't be a level. Weight in a distant band can pull a mark far out, and the centre too.", "The shares of the highest filled and the lowest empty state are means over any states that are degenerate with them. Those within 0.3 eV can differ, since a flatter band nearby can outweigh that state.", "The rest of the states lies in shells that aren't named, such as most elements' outer s, or in no orbital, as between the atoms.", "The remaining notes are on the crystal's structure and ground state.", "In a crystal of molecules, the gap in r²SCAN+rVV10 was typically 35 to 45% narrower than by G₀W₀ in our tests."], "structure": {"origin_choice": 2, "cell": {"a": 9.834, "b": 11.232, "c": 15.732}, "sites": [["N", "8a", 0.125, 0.125, 0.125], ["H", "32h", 0.0207, 0.0464, 0.7927], ["H", "32h", 0.0132, 0.3405, 0.7987], ["H", "32h", 0.0549, -0.0095, 0.676], ["H", "32h", 0.0655, 0.0716, 0.1628], ["H", "32h", 0.1352, 0.2708, 0.9561], ["Al", "8b", 0.125, 0.125, 0.625], ["B", "32h", 0.0211, 0.3031, 0.9708]], "relaxed_in": "r²SCAN+rVV10", "starting_structure": "a measured one from the Crystallography Open Database"}, "values": {"filled_shells": {"N 2p": {"electrons_per_atom": 4.2, "centre_eV": -6.58, "lower_mark_eV": -7.1, "upper_mark_eV": -5.0}, "H 1s": {"electrons_per_atom": 0.9, "centre_eV": -2.79, "lower_mark_eV": -7.3, "upper_mark_eV": -0.3}, "Al 3p": {"electrons_per_atom": 1.3, "centre_eV": -4.78, "lower_mark_eV": -7.1, "upper_mark_eV": -1.4}, "B 2p": {"electrons_per_atom": 2.7, "centre_eV": -1.07, "lower_mark_eV": -2.9, "upper_mark_eV": -0.2}}, "shares_within_0.3_eV_of_the_valence_band_top_percent": {"H 1s": 49, "B 2p": 48, "N 2p": 1, "the rest": 1}, "shares_within_0.3_eV_of_the_conduction_band_bottom_percent": {"B 2p": 30, "H 1s": 24, "Al 3p": 14, "the rest": 32}, "shares_of_the_highest_filled_state_percent": {"B 2p": 51, "H 1s": 48, "the rest": 1}, "shares_of_the_lowest_empty_state_percent": {"B 2p": 32, "H 1s": 24, "Al 3p": 15, "the rest": 28}}, "ground_state": {"method": "r²SCAN+rVV10", "program": "our DFT code", "energy_above_hull_meV_per_atom": 6, "magnetic_order": "none"}, "notes_on_the_results": {"notes": ["The remaining notes are on the crystal's structure and ground state.", "Its volume ends 7% smaller and its cell's b ends 11% shorter than in the measured structure from which it began. The calculation leaves out thermal and zero-point expansion."]}, "run_times": {"this_property": ["Our DFT code, r²SCAN+rVV10 single point with density of states (52 atoms, 4×4×4 k-mesh, 9×9×9 k-mesh for the density of states): 35 s on 16 vCPUs (AMD EPYC)."]}}